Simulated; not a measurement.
{"fragment": "Co(acac)2", "formula": "CoC10H14O4", "covered_by": "N(CH3)2*, 4 in the cell, or 2.6 a nm²", "abbreviations": {"acac": "acetylacetonate, C5H7O2"}, "face": "CoSi(100)", "about": "Part of a network of reactions for the thermal atomic layer deposition of CoSi on itself. The slab was cut from the crystal at rev-vdW-DF2's lattice (a = 4.419 Å), and is 7.5 Å thick, with its lowest 50% of atoms held and Co and Si outermost. In rev-vdW-DF2 it had the lowest surface energy, by only 1 to 3%, of 29 endings of 6 low-index faces that aren't polar, each in its smallest cell, at chemical potentials midway between those of the film's equilibria with its two neighbouring solids. In rev-vdW-DF2's tests of this slab with Cl, CO and an adatom, a finer k-mesh than the energies' moved an energy of adsorption by up to 0.008 eV (0.5%), a wider cell (where the site was the same) by 0.005 eV (0.3%), and more held layers by 0.01 eV (0.7%), where the percentages are of those energies' mean size. The clean slab has no moment in rev-vdW-DF2, but r²SCAN+rVV10 has a magnetic state that is 20 meV an atom lower, which isn't used.", "method": "Plane-wave PAW DFT in our DFT code. rev-vdW-DF2 made the structures and vibrations, from starts that learned potentials proposed, and r²SCAN+rVV10, optB88-vdW and RPBE are single points on those structures. optB88-vdW is close kin to rev-vdW-DF2, so their agreement shows little. RPBE has no dispersion, so it binds large fragments too weakly, to the slab and to each other. A star marks what is adsorbed. Energies are electronic, with no zero-point energy unless they say so. PET-MAD ran with D3 dispersion. The slab is Co64Si64, with its lowest 64 atoms held, in a cell of 1.56 nm² by 27.5 Å, with a dipole correction. Its k-mesh is 2×2 shifted for structures and 2×2 shifted for energies, which are extrapolated from a Gaussian smearing of 0.2 eV. Each energy had a search for lower electronic states. rev-vdW-DF2's also tested for a magnet, and the other methods have spin only where it found one. In a bond or a structure the slab's atoms are marked (s) and the layer's (l), and z is from the slab's highest atom under the layer alone. Atoms count as bonded within 1.22 times the sum of their covalent radii plus 0.1 Å, and hollows of different stacking aren't told apart. Wavenumbers are with the slab held still, so by the reduced mass the stretch of a bond to one of its atoms is too low, by up to about half where that atom is much the lighter. The layer is held still too, so the stretch of a heavy atom's bond to one of its light atoms can be several times too low. The layer's copies are spectators, and whatever the equation names is added to them. Every structure has that same count, which stay whole on the slab but are arranged anew, and its energy is taken against the layer alone, as its own search arranged it, which needn't be the lowest way. What is added can squeeze the spectators into the rest of a small cell, which can cost more than on a wide face at this coverage. Only a metal atom that is added, bare or in a complex, may bond to spectators, and not if one of its ligands is their like. Any other bond to one counts as another species, and so as another step. Whether such a layer would form, or last at a process's temperature, isn't tested here.", "the_layer_alone_in_rev-vdW-DF2": {"copies_by_their_bonds": {"N to 1 Co and 1 Si": 4}}, "known_errors": ["Against 9 binding energies of H, O and small molecules on Ru, Rh and Ir, derived from measurements, the mean absolute error was 0.33 eV (29% of the mean size) in rev-vdW-DF2, 0.49 (43%) in r²SCAN+rVV10, 0.33 (29%) in optB88-vdW and 0.29 (25%) in RPBE. In rev-vdW-DF2, all of them were too strong. RPBE's error is mostly that of NH₃ and two alkanes, which it binds too weakly or not at all. In rev-vdW-DF2, 7 differences between them of over 0.2 eV (0.61 on average) were 25% off, and 100% had the right sign. So rev-vdW-DF2 missed our pass mark (0.2 eV and 25%, with differences under 50% off and 85% right in sign). Trends between faces are barely tested. No measured case had a halogen, a precursor or a large ligand, or was on Mo or a compound.", "In all 26 whole reactions that were checked against tabulated enthalpies (of metal halides, carbonyls and RuO₄), all four methods put the way from the gaseous precursor to the film too far uphill, by a mean 1.6 to 1.9 eV a molecule (47% to 57% of the mean size). Their spread doesn't show this error, and how it's shared among the steps is unknown.", "That check is of clean faces. Among spectators only two values were checked, water's binding among O on Ru and CO's barrier to burning among O on Rh (with 0.44 of a layer, against the measured 0.5), and the mean absolute error was 0.18 eV (20% of the mean size) in rev-vdW-DF2, 0.33 (37%) in r²SCAN+rVV10, 0.18 (21%) in optB88-vdW and 0.27 (30%) in RPBE. These are too few for a pass.", "A lower arrangement may exist. A fragment that is no step's reactant has seldom had such a start.", "Of 161 random states and tops on covered faces, a search twice as long from another seed found one lower by over 0.1 eV for 29 (18%), by 1.12 eV at most, and only a higher one for 25. It found one for 1 of the 2 that had none.", "In 14 random cases with no spin in the narrower cells, VASP's r²SCAN+rVV10 gave the saddles' heights over their two ends within 0.008 eV of this program's on average (1.0% of their mean size), and 0.04 eV at worst."], "search": "The learned potential PET-MAD relaxed 56 starts, and then 48 changes to the lowest. The starts brought the free molecule down onto the layer or into a hole in it, or took its poses from the clean face, so a lower form may lie behind a barrier. Another learned potential relaxed the lowest again. DFT relaxed 5 of the proposed structures.", "reaction": "Co(acac)2(g) → Co(acac)2*", "its_energy_eV": {"covered": {"rev-vdW-DF2": -1.24, "optB88-vdW": -1.5, "RPBE": 1.66, "range": "3.16 eV, 215% of their mean size (0.26 eV without RPBE)", "signs": "differ, but only by RPBE's"}, "clean": {"rev-vdW-DF2": -2.9, "optB88-vdW": -3.03, "RPBE": -0.23}}, "rise_from_the_clean_face_eV": {"rev-vdW-DF2": 1.66, "optB88-vdW": 1.53, "RPBE": 1.89, "range": "0.36 eV, 21% of their mean size (0.13 eV without RPBE)", "signs": "agree"}, "entrance": "PET-MAD pressed the molecule through the layer onto the slab and lifted it off in several ways, and DFT relaxed only the highest point of the lowest one or two, with the height of its centre held and springs that keep its bonds from stretching far, which can raise it. A point whose layer then moved by over 0.8 Å is passed over, so the easiest way in may be lower. It lay 3.5 Å from the slab, and at -0.29 eV against the free molecule in rev-vdW-DF2. So no clear barrier over the gas was seen, but the potential may hide one further in. The layer moved by up to 0.3 Å in that relaxation, so a point further in may lie higher.", "in_rev-vdW-DF2": {"bonded": "Co to 1 Co and 1 Si; C to 1 Co (×2); O to 1 Si", "bonded_on_the_clean_face": "Co to 1 Co and 1 Si; O to 1 Co; C to 1 Co", "bonds_to_the_slab_Å": {"Co1–Co(s)": [2.56], "Co1–Si(s)": [2.72], "C6–Co(s)": [2.02], "O7–Si(s)": [1.75], "C8–Co(s)": [2.12]}, "own_bonds_Å": {"C2–C6": 1.5, "Co1–O7": 2.0, "C6–O7": 1.43, "C6–C8": 1.44, "C8–C10": 1.44, "C10–C11": 1.51, "Co1–O15": 2.01, "C10–O15": 1.26, "C16–C20": 1.51, "Co1–O21": 1.95, "C20–O21": 1.28, "C20–C22": 1.41, "C22–C24": 1.4, "C24–C25": 1.51, "Co1–O29": 1.88, "C24–O29": 1.29}, "bader_charge_e": -0.94, "bader_charges_e": {"Co1": 1.01, "C2": 0.03, "C6": 0.32, "O7": -1.28, "C8": -0.13, "C10": 0.83, "C11": -0.02, "O15": -1.13, "C16": 0.01, "C20": 0.76, "O21": -1.11, "C22": -0.06, "C24": 0.73, "C25": 0.01, "O29": -1.12}, "work_function_eV": {"the_layer_alone": 3.68, "with_it": 3.45}, "moment_of_the_cell_μB": 1.47, "to_the_nearest_spectators_Å": ["O7–H(l) 2.25", "Co1–H(l) 2.77", "C20–H(l) 2.81"], "structure_Å": "Co1 0.00 0.00 2.25; C2 -3.67 1.78 2.54; H3 -4.41 1.13 2.03; H4 -4.11 2.77 2.69; H5 -3.43 1.34 3.53; C6 -2.41 1.91 1.74; O7 -1.76 0.64 1.56; C8 -1.57 3.05 1.98; H9 -2.10 3.95 2.30; C10 -0.22 2.98 2.47; C11 0.40 4.28 2.94; H12 -0.20 4.71 3.76; H13 1.43 4.11 3.27; H14 0.39 5.01 2.10; O15 0.47 1.93 2.60; C16 -1.58 -1.47 5.92; H17 -2.54 -1.87 5.55; H18 -1.19 -2.15 6.69; H19 -1.80 -0.49 6.37; C20 -0.63 -1.30 4.76; O21 -1.03 -0.51 3.84; C22 0.58 -2.02 4.74; H23 0.79 -2.70 5.56; C24 1.52 -1.92 3.70; C25 2.76 -2.79 3.72; H26 2.76 -3.49 4.56; H27 2.81 -3.36 2.77; H28 3.66 -2.16 3.76; O29 1.44 -1.12 2.70; Si(s) -1.22 0.59 -0.10; Co(s) 0.88 -0.35 -0.12; Co(s) -2.22 2.85 -0.03; H(l) -2.96 -1.21 2.01; H(l) 2.66 0.45 1.64; H(l) -1.19 -3.30 2.87"}, "notes": ["Each method takes the free molecule at its own lowest spin, with 1 unpaired electron in rev-vdW-DF2, but 3 in r²SCAN+rVV10. On the surface they all began from rev-vdW-DF2's spin, so one that favours another may bind it too weakly, by up to several tenths of an eV."], "notes_on_the_results": {"doubts": ["Co(acac)2* has a moment, but r²SCAN+rVV10 would make the whole slab a magnet. So that method ran without spin, and its energy includes rev-vdW-DF2's change with spin, of -0.40 eV."]}, "run_times": ["a search for a fragment's layers with the learned potential PET-MAD (218 atoms): 4,322 s on 16 vCPUs (AMD EPYC).", "anneals by molecular dynamics, and relaxations with a learned potential, and not DFT (164 atoms): 59 s on one shared H100.", "relaxations with a learned potential, and not DFT, 2 runs (164 to 193 atoms): 1 to 2 s each on one shared H100.", "rev-vdW-DF2 relaxation of a slab in our DFT code, 9 runs (164 to 193 atoms): 173 to 4,900 s each on 16 vCPUs (AMD EPYC, Intel Xeon).", "rev-vdW-DF2 single point on a slab in our DFT code, with a search for lower electronic states, 10 runs (164 to 193 atoms): 87 to 7,101 s each on 16 vCPUs (AMD EPYC, Intel Xeon).", "a search for a fragment's poses with the learned potential PET-MAD (157 atoms): 4,146 s on 16 vCPUs (AMD EPYC).", "a search for a fragment's poses among spectators with the learned potential PET-MAD (193 atoms): 3,599 s on 16 vCPUs (AMD EPYC).", "r²SCAN+rVV10 single point on a slab in our DFT code, with a search for lower electronic states, 4 runs (164 to 193 atoms): 247 to 1,629 s each on 16 vCPUs (AMD EPYC, Intel Xeon).", "optB88-vdW single point on a slab in our DFT code, with a search for lower electronic states, 4 runs (164 to 193 atoms): 131 to 3,127 s each on 16 vCPUs (AMD EPYC, Intel Xeon).", "RPBE single point on a slab in our DFT code, with a search for lower electronic states, 4 runs (164 to 193 atoms): 53 to 8,056 s each on 16 vCPUs (AMD EPYC, Intel Xeon).", "rev-vdW-DF2 force constants of an adsorbate by finite differences in our DFT code, 5 runs (193 atoms): 1,951 to 5,482 s each on 16 vCPUs (AMD EPYC, Intel Xeon).", "rev-vdW-DF2 relaxation with a molecule's height held in our DFT code, with the learned potential PET-MAD choosing the steps, 2 runs (193 atoms): 901 to 1,642 s each on 16 vCPUs (AMD EPYC, Intel Xeon)."]}